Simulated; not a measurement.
{"formula": "C9H11N3S2", "space_group": "P-1", "property": "electric field gradients and quadrupole couplings", "method": {"name": "r²SCAN+rVV10", "program": "dft", "known_error": "In our tests on 74 crystals, 83 quadrupole couplings of various elements lay typically 10% from the measured ones, and within 25% four times in five, though small ones can be far off."}, "notes": ["The gradients are for atoms at rest. Vzz is the tensor's principal value of largest size. A coupling is the size of eQVzz/h, for the isotope's tabulated quadrupole moment Q (Stone, IAEA, INDC(NDS)-0833, 2021). A site's number counts its element's sites in the structure's order.", "Our tests had no ²H, and no ¹⁴N in a molecule. Where water or a CH₃, NH₃ or NH₄ group turns, a measured coupling is an average, and can be far smaller.", "The remaining notes are on the crystal's structure and ground state.", "In a crystal of molecules, the gap in r²SCAN+rVV10 was typically 35 to 45% narrower than by G₀W₀ in our tests."], "caution": "Some of these results are doubtful; see the notes after them.", "values": {"sites": {"C1": {"Vzz_1e21_V_per_m2": 2.85, "asymmetry": 0.21}, "C2": {"Vzz_1e21_V_per_m2": 2.55, "asymmetry": 0.41}, "C3": {"Vzz_1e21_V_per_m2": 2.81, "asymmetry": 0.33}, "C4": {"Vzz_1e21_V_per_m2": 3.09, "asymmetry": 0.13}, "C5": {"Vzz_1e21_V_per_m2": 3.16, "asymmetry": 0.59}, "C6": {"Vzz_1e21_V_per_m2": 3.71, "asymmetry": 0.07}, "C7": {"Vzz_1e21_V_per_m2": -1.03, "asymmetry": 0.96}, "C8": {"Vzz_1e21_V_per_m2": 2.66, "asymmetry": 0.16}, "C9": {"Vzz_1e21_V_per_m2": 2.17, "asymmetry": 0.67}, "H1": {"Vzz_1e21_V_per_m2": 2.99, "asymmetry": 0.19, "isotope": "2H", "quadrupole_coupling_size_MHz": 0.206, "highest_NQR_line_MHz": 0.165}, "H2": {"Vzz_1e21_V_per_m2": 2.87, "asymmetry": 0.06, "isotope": "2H", "quadrupole_coupling_size_MHz": 0.199, "highest_NQR_line_MHz": 0.152}, "H3": {"Vzz_1e21_V_per_m2": 2.8, "asymmetry": 0.05, "isotope": "2H", "quadrupole_coupling_size_MHz": 0.194, "highest_NQR_line_MHz": 0.148}, "H4": {"Vzz_1e21_V_per_m2": 2.79, "asymmetry": 0.02, "isotope": "2H", "quadrupole_coupling_size_MHz": 0.193, "highest_NQR_line_MHz": 0.146}, "H5": {"Vzz_1e21_V_per_m2": 2.81, "asymmetry": 0.04, "isotope": "2H", "quadrupole_coupling_size_MHz": 0.194, "highest_NQR_line_MHz": 0.148}, "H6": {"Vzz_1e21_V_per_m2": 2.9, "asymmetry": 0.04, "isotope": "2H", "quadrupole_coupling_size_MHz": 0.2, "highest_NQR_line_MHz": 0.152}, "H7": {"Vzz_1e21_V_per_m2": 2.73, "asymmetry": 0.08, "isotope": "2H", "quadrupole_coupling_size_MHz": 0.188, "highest_NQR_line_MHz": 0.145}, "H8": {"Vzz_1e21_V_per_m2": 2.8, "asymmetry": 0.05, "isotope": "2H", "quadrupole_coupling_size_MHz": 0.194, "highest_NQR_line_MHz": 0.148}, "H9": {"Vzz_1e21_V_per_m2": 2.72, "asymmetry": 0.03, "isotope": "2H", "quadrupole_coupling_size_MHz": 0.188, "highest_NQR_line_MHz": 0.142}, "H10": {"Vzz_1e21_V_per_m2": 2.8, "asymmetry": 0.04, "isotope": "2H", "quadrupole_coupling_size_MHz": 0.194, "highest_NQR_line_MHz": 0.147}, "H11": {"Vzz_1e21_V_per_m2": 2.79, "asymmetry": 0.01, "isotope": "2H", "quadrupole_coupling_size_MHz": 0.193, "highest_NQR_line_MHz": 0.145}, "N1": {"Vzz_1e21_V_per_m2": -7.82, "asymmetry": 0.58, "Vzz_axis": "at 86° to the line to its nearest atom, an H", "isotope": "14N", "quadrupole_coupling_size_MHz": 3.86, "highest_NQR_line_MHz": 3.46}, "N2": {"Vzz_1e21_V_per_m2": -10.3, "asymmetry": 0.53, "Vzz_axis": "at 43° to its shortest bond (to C)", "isotope": "14N", "quadrupole_coupling_size_MHz": 5.1, "highest_NQR_line_MHz": 4.49}, "N3": {"Vzz_1e21_V_per_m2": -9.96, "asymmetry": 0.3, "Vzz_axis": "at 58° to its shortest bond (to C)", "isotope": "14N", "quadrupole_coupling_size_MHz": 4.92, "highest_NQR_line_MHz": 4.06}, "S1": {"Vzz_1e21_V_per_m2": 19.1, "asymmetry": 0.92, "isotope": "33S", "quadrupole_coupling_size_MHz": 32.1, "highest_NQR_line_MHz": 18.2}, "S2": {"Vzz_1e21_V_per_m2": -19.8, "asymmetry": 0.92, "isotope": "33S", "quadrupole_coupling_size_MHz": 33.3, "highest_NQR_line_MHz": 18.8}}}, "structure": {"cell": {"a": 6.291, "b": 7.264, "c": 12.064, "alpha": 72.61, "beta": 73.39, "gamma": 79.44}, "sites": [["C", "2i", 0.0365, 0.1901, 0.2139], ["C", "2i", 0.0252, 0.7496, 0.0097], ["C", "2i", 0.0627, 0.7042, 0.131], ["C", "2i", 0.1885, 0.185, 0.0094], ["C", "2i", 0.1704, 0.7492, 0.8125], ["C", "2i", 0.2198, 0.1563, 0.1224], ["C", "2i", 0.2871, 0.6209, 0.1517], ["C", "2i", 0.2734, 0.8338, 0.4882], ["C", "2i", 0.2828, 0.2796, 0.5868], ["H", "2i", 0.0387, 0.6074, 0.3573], ["H", "2i", 0.0545, 0.1734, 0.3032], ["H", "2i", 0.1214, 0.8896, 0.4573], ["H", "2i", 0.2848, 0.4683, 0.202], ["H", "2i", 0.2608, 0.6845, 0.542], ["H", "2i", 0.3254, 0.162, 0.9351], ["H", "2i", 0.3174, 0.7219, 0.7433], ["H", "2i", 0.3852, 0.113, 0.1384], ["H", "2i", 0.3384, 0.6967, 0.2041], ["H", "2i", 0.3005, 0.9244, 0.5392], ["H", "2i", 0.4098, 0.6269, 0.0668], ["N", "2i", 0.0966, 0.311, 0.6717], ["N", "2i", 0.1116, 0.2633, 0.7867], ["N", "2i", 0.2022, 0.7188, 0.9216], ["S", "2i", 0.2907, 0.3488, 0.4412], ["S", "2i", 0.4913, 0.8413, 0.3539]], "relaxed_in": "r²SCAN+rVV10", "starting_structure": "a measured one from the Crystallography Open Database"}, "ground_state": {"method": "r²SCAN+rVV10", "program": "dft", "energy_above_hull_meV_per_atom": 233, "magnetic_order": "none"}, "notes_on_the_results": {"notes": ["By Löwdin's projections, N1's p orbital along the axis of Vzz holds 1.54 electrons, and the two across it 1.18 each on average; N2's p orbital along the axis of Vzz holds 1.57 electrons, and the two across it 1.11 each on average; N3's p orbital along the axis of Vzz holds 1.62 electrons, and the two across it 1.14 each on average. These counts move charge from anions to cations, so they compare only between sites with like neighbours, and to about 0.03 electron. In our tests such counts followed large changes of a gradient, but not always those of about 10%.", "Where the asymmetry is near 1, Vzz's sign and axis say little.", "The remaining notes are on the crystal's structure and ground state.", "The crystal's relaxation moved far from the starting structure.", "Its volume ends 8% smaller and its cell's b ends 11% shorter than in the measured structure from which it began. The calculation leaves out thermal and zero-point expansion."]}, "run_times": {"this_property": ["r²SCAN+rVV10 single point with electric field gradients (50 atoms, 90 k-points): 22 s on 16 vCPUs (AMD EPYC).", "r²SCAN+rVV10 single point (50 atoms, 90 k-points): 35 s on 16 vCPUs (AMD EPYC).", "Together these used 15 vCPU-minutes."]}}